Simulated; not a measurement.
{"step": "Rh(CH2CHCH2)(CO)2* → Rh(CO)2* + CH2CHCH2*", "covered_by": "CO*, 8 in the cell, or 7.9 a nm²", "face": "Rh(111)", "about": "Part of a network of reactions for the thermal atomic layer deposition of Rh on itself. The slab was cut from the crystal at rev-vdW-DF2's lattice (a = 3.811 Å), and is 6.6 Å thick, with its lowest 50% of atoms held. In rev-vdW-DF2's tests of this slab with Cl, CO and an adatom, a finer k-mesh than the energies' moved an energy of adsorption by up to 0.01 eV (0.6%), a wider cell (where the site was the same) by 0.04 eV (2.1%), and more held layers by 0.06 eV (3.0%), where the percentages are of those energies' mean size. The clean slab has no moment in rev-vdW-DF2, but r²SCAN+rVV10 has a magnetic state that is 3 meV an atom lower, which isn't used.", "method": "Plane-wave PAW DFT in our DFT code. rev-vdW-DF2 made the structures and vibrations, from starts that learned potentials proposed, and r²SCAN+rVV10, optB88-vdW and RPBE are single points on those structures. optB88-vdW is close kin to rev-vdW-DF2, so their agreement shows little. RPBE has no dispersion, so it binds large fragments too weakly, to the slab and to each other. A star marks what is adsorbed. Energies are electronic, with no zero-point energy unless they say so. PET-MAD ran with D3 dispersion. The slab is Rh64, with its lowest 32 atoms held, in a cell of 1.01 nm² by 25 Å, with a dipole correction. Its k-mesh is 2×2 shifted for structures and 3×3 shifted for energies, which are extrapolated from a Gaussian smearing of 0.2 eV. Each energy had a search for lower electronic states. rev-vdW-DF2's also tested for a magnet, and the other methods have spin only where it found one. In a bond or a structure the slab's atoms are marked (s) and the layer's (l), and z is from the slab's highest atom under the layer alone. Atoms count as bonded within 1.22 times the sum of their covalent radii plus 0.1 Å, and hollows of different stacking aren't told apart. Wavenumbers are with the slab held still, so by the reduced mass the stretch of a bond to one of its atoms is too low, by up to about half where that atom is much the lighter. The layer is held still too, so the stretch of a heavy atom's bond to one of its light atoms can be several times too low. The layer's copies are spectators, and whatever the equation names is added to them. Every structure has that same count, which stay whole on the slab but are arranged anew, and its energy is taken against the layer alone, as its own search arranged it, which needn't be the lowest way. What is added can squeeze the spectators into the rest of a small cell, which can cost more than on a wide face at this coverage. Only a metal atom that is added, bare or in a complex, may bond to spectators, and not if one of its ligands is their like. Any other bond to one counts as another species, and so as another step. Whether such a layer would form, or last at a process's temperature, isn't tested here. Each reactant and product is at its lowest found, in a cell of its own with the whole layer. But Rh(CH2CHCH2)(CO)2* was sought by landing the free molecule, so a lower form may lie behind a barrier. A path may pass through such a form, and the values still count from the given one.", "the_layer_alone_in_rev-vdW-DF2": {"copies_by_their_bonds": {"C to 3 Rh": 8}}, "search": "The learned potential PET-MAD began 64 scans, tried tops in 160 further arrangements of the spectators, and refined the lowest. DFT tried 2 of its lowest paths, and a lower one may exist. Moves between sites, of the spectators too, are taken to be faster than the step.", "known_errors": ["Against 15 barriers of small molecules on Ru, Rh, Ir and NiAl, derived from measurements (three are those of functionals that match molecular beams, one of them RPBE), the mean absolute error was 0.41 eV (46% of the mean size) in rev-vdW-DF2, 0.50 (55%) in r²SCAN+rVV10, 0.35 (39%) in optB88-vdW and 0.16 (18%) in RPBE. On average rev-vdW-DF2 put the 7 from the gas 0.56 eV (77%) too low, the 5 splittings on the surface 0.29 eV (31%) too low and the 3 recombinations 0.28 eV (22%) too high. In rev-vdW-DF2, 29 differences between them of over 0.2 eV (0.87 on average) were 58% off, and 86% had the right sign. So rev-vdW-DF2 missed our pass mark (0.2 eV and 25%, with differences under 50% off and 85% right in sign). RPBE met it. Trends between faces are barely tested. No measured case had a halogen, a precursor or a large ligand, or was on Mo or a silicide.", "In all 26 whole reactions that were checked against tabulated enthalpies (of metal halides, carbonyls and RuO₄), all four methods put the way from the gaseous precursor to the film too far uphill, by a mean 1.6 to 1.9 eV a molecule (47% to 57% of the mean size). Their spread doesn't show this error, and how it's shared among the steps is unknown.", "That check is of clean faces. Among spectators only two values were checked, water's binding among O on Ru and CO's barrier to burning among O on Rh (with 0.44 of a layer, against the measured 0.5), and the mean absolute error was 0.18 eV (20% of the mean size) in rev-vdW-DF2, 0.33 (37%) in r²SCAN+rVV10, 0.18 (21%) in optB88-vdW and 0.27 (30%) in RPBE. These are too few for a pass.", "A lower arrangement may exist. A fragment that is no step's reactant has seldom had such a start.", "Of 161 random states and tops on covered faces, a search twice as long from another seed found one lower by over 0.1 eV for 29 (18%), by 1.12 eV at most, and only a higher one for 25. It found one for 1 of the 2 that had none.", "In 14 random cases with no spin in the narrower cells, VASP's r²SCAN+rVV10 gave the saddles' heights over their two ends within 0.008 eV of this program's on average (1.0% of their mean size), and 0.04 eV at worst."], "outcome": "The top is a saddle that was converged on DFT's forces, with a negative curvature along its mode. DFT relaxations from its two sides gave the structures before and after it. Those could stop at 0.05 eV/Å, so either may be a shelf and no true minimum.", "top_above_the_reactants_eV": {"covered": {"r²SCAN+rVV10": 2.62, "optB88-vdW": 2.04, "RPBE": 1.37}, "clean": {"rev-vdW-DF2": 0.53, "r²SCAN+rVV10": 0.5, "optB88-vdW": 0.61, "RPBE": 0.93}}, "top_above_the_free_molecule_eV": {"covered": {"r²SCAN+rVV10": -0.21, "optB88-vdW": -0.16, "RPBE": 1.86, "signs": "differ"}, "clean": {"rev-vdW-DF2": -2.73, "r²SCAN+rVV10": -3.28, "optB88-vdW": -2.64, "RPBE": -0.7}}, "entrance": "PET-MAD pressed the molecule through the layer onto the slab and lifted it off in several ways, and DFT relaxed only the highest point of the lowest one or two, with the height of its centre held and springs that keep its bonds from stretching far, which can raise it. A point whose layer then moved by over 0.8 Å is passed over, so the easiest way in may be lower. It lay 1.9 Å from the slab, and at -0.41 eV against the free molecule in rev-vdW-DF2. So no clear barrier over the gas was seen, but the potential may hide one further in. The layer moved by up to 0.4 Å in that relaxation, so a point further in may lie higher.", "rates": {"about": "By transition-state theory, at kT/h over the highest in free energy of the top and the two sides, with no tunnelling, diffusion or count of equivalent paths. Where two fragments meet, a constant is per site, and is to be multiplied by both coverages. The adsorbate's atoms vibrate harmonically on a rigid slab, with imaginary modes and those under 50 cm⁻¹ raised to that, which understates the entropy of what is loosely bound. They leave out the layer's own vibrations and the entropy of its arrangements. The products apart have no energy here, so no rise to them is counted.", "°C": [200, 300, 400], "forward": {"rev-vdW-DF2_zero_point_change_to_the_top_eV": -0.11, "rev-vdW-DF2_prefactor_over_the_top_at_300_°C_per_s": "2.2e+15", "log10_rate_constant_per_s": {"rev-vdW-DF2": [-7.5, -3.3, -0.4], "r²SCAN+rVV10": [-11.5, -6.7, -3.3], "optB88-vdW": [-5.4, -1.7, 1.0], "RPBE": [1.8, 4.3, 6.1], "range": [13.3, 11.0, 9.4], "range_without_RPBE": [6.1, 5.0, 4.3]}}, "from_the_gas": {"about": "Of an ideal gas that is trapped at every collision, and then either leaves or takes this step, on 15 sites a nm². It assumes a free way to where the path begins, which may be a ready hole in the layer, so the real chance may be orders of magnitude lower.", "collisions_per_site_and_s_at_10_Pa": [5700.0, 5200.0, 4800.0], "log10_chance_per_collision_if_the_way_in_is_free": {"rev-vdW-DF2": [-5.2, -4.9, -4.7], "r²SCAN+rVV10": [-2.4, -2.6, -2.7], "optB88-vdW": [-2.9, -3.1, -3.1], "RPBE": [-24.5, -20.8, -18.2], "range": [22.1, 18.2, 15.5], "range_without_RPBE": [2.8, 2.3, 2.0]}}}, "in_rev-vdW-DF2": {"apart": {"Rh(CH2CHCH2)(CO)2*": "Rh to 3 Rh; C to 1 Rh (×2)"}, "along_the_path": {"before": {"eV_against_the_top_on_the_structures_mesh": -1.43, "parting_Rh1–C7_Å": 2.19, "bonded": "Rh to 3 Rh; C to 1 Rh"}, "top": {"eV_against_the_top_on_the_structures_mesh": 0.0, "parting_Rh1–C7_Å": 3.95, "bonded": "Rh to 3 Rh; C to 1 Rh"}, "after": {"eV_against_the_top_on_the_structures_mesh": -0.36, "parting_Rh1–C7_Å": 5.58, "bonded": "Rh to 3 Rh; C to 1 Rh"}}, "at_the_top": {"bonds_to_the_slab_Å": {"Rh1–Rh(s)": [2.54, 2.56, 2.73], "C12–Rh(s)": [2.06]}, "own_bonds_Å": {"C2–C5": 1.38, "C5–C7": 1.38, "Rh1–C10": 1.89, "C10–O11": 1.15, "Rh1–C12": 1.94, "C12–O13": 1.18}, "bader_charge_e": 0.44, "bader_charges_e": {"Rh1": 0.29, "C2": 0.02, "C5": 0.04, "C7": -0.01, "C10": 0.96, "O11": -1.09, "C12": 0.84, "O13": -1.07}, "work_function_eV": {"the_layer_alone": 7.17, "with_it": 5.43}, "moment_of_the_cell_μB": 0.36, "wavenumbers_cm-1": "44i 52 59 70 78 82 89 93 99 125 154 162 245 272 337 369 397 426 439 468 474 594 918 969 981 1002 1021 1241 1268 1394 1484 1522 1804 1974 3070 3072 3074 3173 3175", "to_the_nearest_spectators_Å": ["H3–O(l) 2.34", "O13–O(l) 2.67", "H3–O(l) 2.84"], "structure_Å": "Rh1 0.00 0.00 1.97; C2 3.27 0.42 5.21; H3 4.01 0.77 4.48; H4 3.50 -0.49 5.75; C5 2.09 1.11 5.42; H6 1.37 0.73 6.15; C7 1.77 2.24 4.69; H8 2.46 2.64 3.95; H9 0.84 2.78 4.85; C10 -0.69 0.48 3.66; O11 -1.16 0.68 4.69; C12 1.79 -0.74 2.15; O13 2.57 -0.94 3.00; Rh(s) 1.74 -1.00 0.11; Rh(s) 0.45 1.30 -0.17; Rh(s) -0.92 -1.07 -0.17; O(l) 4.22 2.02 2.52; O(l) 4.50 -2.75 2.59; O(l) 5.87 -0.23 2.60"}}, "notes": ["In RPBE the reactant lies above the free molecule at this structure, so barriers and rates from that state mean little there."], "doubts": ["Some of these results are doubtful; see the notes after them."], "notes_on_the_results": {"doubts": ["The top has a moment, but r²SCAN+rVV10 would make the whole slab a magnet. So that method ran without spin, and its energy includes rev-vdW-DF2's change with spin, of -0.02 eV."]}, "run_times": ["a search for a fragment's layers with the learned potential PET-MAD (104 atoms): 1,546 s on 16 vCPUs (AMD EPYC).", "anneals by molecular dynamics, and relaxations with a learned potential, and not DFT (80 atoms): 103 s on one shared H100.", "relaxations with a learned potential, and not DFT (80 atoms): 1 s on one shared H100.", "rev-vdW-DF2 relaxation of a slab in our DFT code, 5 runs (80 atoms): 43 to 491 s each on 16 vCPUs (AMD EPYC, Intel Xeon).", "rev-vdW-DF2 single point on a slab in our DFT code, with a search for lower electronic states, 4 runs (80 to 93 atoms): 28 to 482 s each on 16 vCPUs (AMD EPYC, Intel Xeon).", "a search for a fragment's poses with the learned potential PET-MAD (77 atoms): 1,433 s on 16 vCPUs (AMD EPYC).", "a search for a step's saddles with the learned potential PET-MAD, 2 runs (77 to 93 atoms): 3,201 to 4,926 s each on 16 vCPUs (AMD EPYC).", "a search for a fragment's poses among spectators with the learned potential PET-MAD (93 atoms): 769 s on 16 vCPUs (AMD EPYC).", "rev-vdW-DF2 search for a saddle and its ends in our DFT code, with the learned potential PET-MAD choosing the steps (93 atoms): 3,628 s on 16 vCPUs (Intel Xeon).", "r²SCAN+rVV10 single point on a slab in our DFT code, with a search for lower electronic states, 2 runs (80 to 93 atoms): 123 to 334 s each on 16 vCPUs (AMD EPYC, Intel Xeon).", "optB88-vdW single point on a slab in our DFT code, with a search for lower electronic states, 2 runs (80 to 93 atoms): 46 to 221 s each on 16 vCPUs (AMD EPYC).", "RPBE single point on a slab in our DFT code, with a search for lower electronic states, 2 runs (80 to 93 atoms): 36 to 278 s each on 16 vCPUs (AMD EPYC).", "rev-vdW-DF2 force constants of an adsorbate by finite differences in our DFT code, 3 runs (93 atoms): 928 to 2,210 s each on 16 vCPUs (Intel Xeon)."]}